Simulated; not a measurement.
{"formula": "RbFeF4", "space_group": "Pbcm", "property": "infrared spectrum", "method": {"name": "r²SCAN+U (U = 2.5 eV on Fe), from the harmonic vibrations at Γ and the Born charges, with those charges from Berry phases, and with the electronic permittivity in HSE06", "program": "dft", "known_error": "In our tests of r²SCAN on 200 measured infrared and Raman lines of 41 crystals, half of the frequencies were within 1.6% and nine in ten within 7%, soft ones worst, but no intensity was compared with a measurement; none of those tests was on a magnet."}, "notes": ["In our tests HSE06's electronic permittivity was 5% below the measured one in MnO, and 7 to 25% below PBEsol+U's in four oxides.", "By symmetry, the optical modes are 8Ag + 9B1g + 7B2g + 6B3g, seen in Raman spectra alone; 9B1u + 11B2u + 10B3u, seen in infrared spectra alone; and 9Au, seen in neither.", "Only a few kinds of bond are examined in naming a mode's motion, so it may also stretch others.", "The lines are at their harmonic, transverse frequencies. Stability away from Γ wasn't calculated. Intensities are areas, averaged over directions and for a mole of the formula as it's written. A relative one has the largest as 100, and is null where symmetry forbids the line. Brackets give the direction of the field that is absorbed. Only the main shares of the kinetic energy are given.", "The remaining notes are on the crystal's structure and ground state.", "In our tests on five chlorides and bromides, the gap in r²SCAN with a U was up to 1.5 eV too narrow. We have tested no fluoride, whose gap may be several eV too narrow.", "r²SCAN+U can choose the wrong magnetic order, or give one to a crystal that really has none."], "caution": "Some of these results are doubtful; see the notes after them.", "values": {"infrared_active_lines": 30, "strongest_line_cm-1": 564, "its_intensity_km_per_mol": 416, "total_intensity_km_per_mol": 1766, "highest_polar_longitudinal_frequency_cm-1": 652, "lines": [{"frequency_cm-1": 9, "symmetry": "B1g", "relative_intensity": null, "raman_active": true, "kinetic_energy": "F 96%"}, {"frequency_cm-1": 42, "symmetry": "B2u (∥ b)", "relative_intensity": 1, "raman_active": false, "kinetic_energy": "Rb 85%"}, {"frequency_cm-1": 45, "symmetry": "Ag", "relative_intensity": null, "raman_active": true, "kinetic_energy": "Rb 98%"}, {"frequency_cm-1": 60, "symmetry": "B1g", "relative_intensity": null, "raman_active": true, "kinetic_energy": "Rb 90%"}, {"frequency_cm-1": 64, "symmetry": "B2g", "relative_intensity": null, "raman_active": true, "kinetic_energy": "Rb 96%"}, {"frequency_cm-1": 72, "symmetry": "B3u (∥ a)", "relative_intensity": 6, "raman_active": false, "kinetic_energy": "Rb 77%, F 17%"}, {"frequency_cm-1": 77, "symmetry": "Ag", "relative_intensity": null, "raman_active": true, "kinetic_energy": "Rb 87%"}, {"frequency_cm-1": 77, "symmetry": "Au", "relative_intensity": null, "raman_active": false, "kinetic_energy": "F 42%, Rb 33%, Fe 25%"}, {"frequency_cm-1": 81, "symmetry": "B1u (∥ c)", "relative_intensity": 2, "raman_active": false, "kinetic_energy": "Rb 42%, F 31%, Fe 28%"}, {"frequency_cm-1": 89, "symmetry": "B2u (∥ b)", "relative_intensity": 0, "raman_active": false, "kinetic_energy": "Rb 51%, F 28%, Fe 21%"}, {"frequency_cm-1": 96, "symmetry": "B1u (∥ c)", "relative_intensity": 0, "raman_active": false, "kinetic_energy": "Fe 44%, F 43%"}, {"frequency_cm-1": 96, "symmetry": "Au", "relative_intensity": null, "raman_active": false, "kinetic_energy": "Rb 63%, F 23%"}, {"frequency_cm-1": 101, "symmetry": "B2u (∥ b)", "relative_intensity": 0, "raman_active": false, "kinetic_energy": "F 59%, Fe 30%"}, {"frequency_cm-1": 102, "symmetry": "B1g", "relative_intensity": null, "raman_active": true, "kinetic_energy": "Rb 57%, F 43%"}, {"frequency_cm-1": 109, "symmetry": "B3g", "relative_intensity": null, "raman_active": true, "kinetic_energy": "Rb 96%"}, {"frequency_cm-1": 110, "symmetry": "B3u (∥ a)", "relative_intensity": 7, "raman_active": false, "kinetic_energy": "Rb 76%, F 20%"}, {"frequency_cm-1": 113, "symmetry": "Au", "relative_intensity": null, "raman_active": false, "kinetic_energy": "F 52%, Fe 48%"}, {"frequency_cm-1": 121, "symmetry": "Ag", "relative_intensity": null, "raman_active": true, "kinetic_energy": "F 98%"}, {"frequency_cm-1": 131, "symmetry": "B1u (∥ c)", "relative_intensity": 4, "raman_active": false, "kinetic_energy": "F 72%, Fe 27%"}, {"frequency_cm-1": 133, "symmetry": "B1g", "relative_intensity": null, "raman_active": true, "kinetic_energy": "F 52%, Rb 48%"}, {"frequency_cm-1": 139, "symmetry": "B3g", "relative_intensity": null, "raman_active": true, "kinetic_energy": "F 98%"}, {"frequency_cm-1": 145, "symmetry": "Ag", "relative_intensity": null, "raman_active": true, "kinetic_energy": "F 87%"}, {"frequency_cm-1": 145, "symmetry": "B3u (∥ a)", "relative_intensity": 0, "raman_active": false, "kinetic_energy": "F 92%"}, {"frequency_cm-1": 152, "symmetry": "B2u (∥ b)", "relative_intensity": 3, "raman_active": false, "kinetic_energy": "F 89%"}, {"frequency_cm-1": 157, "symmetry": "B2u (∥ b)", "relative_intensity": 0, "raman_active": false, "kinetic_energy": "F 90%"}, {"frequency_cm-1": 166, "symmetry": "B2g", "relative_intensity": null, "raman_active": true, "kinetic_energy": "F 99%"}, {"frequency_cm-1": 173, "symmetry": "B1u (∥ c)", "relative_intensity": 2, "raman_active": false, "kinetic_energy": "F 75%, Fe 23%"}, {"frequency_cm-1": 175, "symmetry": "Ag", "relative_intensity": null, "raman_active": true, "kinetic_energy": "F 99%"}, {"frequency_cm-1": 178, "symmetry": "Au", "relative_intensity": null, "raman_active": false, "kinetic_energy": "F 63%, Fe 37%"}, {"frequency_cm-1": 184, "symmetry": "B2g", "relative_intensity": null, "raman_active": true, "kinetic_energy": "F 99%"}, {"frequency_cm-1": 185, "symmetry": "B3g", "relative_intensity": null, "raman_active": true, "kinetic_energy": "F 98%"}, {"frequency_cm-1": 187, "symmetry": "B3u (∥ a)", "relative_intensity": 0, "raman_active": false, "kinetic_energy": "F 85%"}, {"frequency_cm-1": 189, "symmetry": "B1g", "relative_intensity": null, "raman_active": true, "kinetic_energy": "F 100%"}, {"frequency_cm-1": 191, "symmetry": "B3u (∥ a)", "relative_intensity": 0, "raman_active": false, "kinetic_energy": "F 86%"}, {"frequency_cm-1": 193, "symmetry": "B1u (∥ c)", "relative_intensity": 2, "raman_active": false, "kinetic_energy": "Fe 53%, F 46%"}, {"frequency_cm-1": 197, "symmetry": "B2u (∥ b)", "relative_intensity": 67, "raman_active": false, "kinetic_energy": "F 56%, Fe 44%"}, {"frequency_cm-1": 198, "symmetry": "B2g", "relative_intensity": null, "raman_active": true, "kinetic_energy": "F 99%"}, {"frequency_cm-1": 199, "symmetry": "Au", "relative_intensity": null, "raman_active": false, "kinetic_energy": "F 79%, Fe 18%"}, {"frequency_cm-1": 204, "symmetry": "B1u (∥ c)", "relative_intensity": 63, "raman_active": false, "kinetic_energy": "F 58%, Fe 42%"}, {"frequency_cm-1": 208, "symmetry": "B2u (∥ b)", "relative_intensity": 0, "raman_active": false, "kinetic_energy": "F 77%, Fe 22%"}, {"frequency_cm-1": 230, "symmetry": "B3u (∥ a)", "relative_intensity": 0, "raman_active": false, "kinetic_energy": "F 93%"}, {"frequency_cm-1": 248, "symmetry": "Au", "relative_intensity": null, "raman_active": false, "kinetic_energy": "F 71%, Fe 29%"}, {"frequency_cm-1": 258, "symmetry": "B1g", "relative_intensity": null, "raman_active": true, "kinetic_energy": "F 100%"}, {"frequency_cm-1": 259, "symmetry": "B2u (∥ b)", "relative_intensity": 1, "raman_active": false, "kinetic_energy": "F 83%, Fe 17%"}, {"frequency_cm-1": 276, "symmetry": "B3u (∥ a)", "relative_intensity": 0, "raman_active": false, "kinetic_energy": "F 66%, Fe 32%"}, {"frequency_cm-1": 278, "symmetry": "Ag", "relative_intensity": null, "raman_active": true, "kinetic_energy": "F 100%"}, {"frequency_cm-1": 280, "symmetry": "B1g", "relative_intensity": null, "raman_active": true, "kinetic_energy": "F 100%"}, {"frequency_cm-1": 281, "symmetry": "B3g", "relative_intensity": null, "raman_active": true, "kinetic_energy": "F 100%"}, {"frequency_cm-1": 284, "symmetry": "Ag", "relative_intensity": null, "raman_active": true, "kinetic_energy": "F 100%"}, {"frequency_cm-1": 345, "symmetry": "Au", "relative_intensity": null, "raman_active": false, "kinetic_energy": "Fe 78%, F 21%", "motion": "stretches Fe–F"}, {"frequency_cm-1": 354, "symmetry": "B3u (∥ a)", "relative_intensity": 3, "raman_active": false, "kinetic_energy": "Fe 78%, F 22%", "motion": "stretches Fe–F"}, {"frequency_cm-1": 375, "symmetry": "B3u (∥ a)", "relative_intensity": 9, "raman_active": false, "kinetic_energy": "Fe 74%, F 25%", "motion": "stretches Fe–F"}, {"frequency_cm-1": 379, "symmetry": "B2u (∥ b)", "relative_intensity": 0, "raman_active": false, "kinetic_energy": "Fe 79%, F 21%"}, {"frequency_cm-1": 395, "symmetry": "B2g", "relative_intensity": null, "raman_active": true, "kinetic_energy": "F 100%", "motion": "stretches Fe–F"}, {"frequency_cm-1": 423, "symmetry": "B1g", "relative_intensity": null, "raman_active": true, "kinetic_energy": "F 100%", "motion": "stretches Fe–F"}, {"frequency_cm-1": 430, "symmetry": "B2g", "relative_intensity": null, "raman_active": true, "kinetic_energy": "F 100%", "motion": "stretches Fe–F"}, {"frequency_cm-1": 430, "symmetry": "B1u (∥ c)", "relative_intensity": 0, "raman_active": false, "kinetic_energy": "F 90%", "motion": "stretches Fe–F"}, {"frequency_cm-1": 433, "symmetry": "B3g", "relative_intensity": null, "raman_active": true, "kinetic_energy": "F 100%", "motion": "stretches Fe–F"}, {"frequency_cm-1": 435, "symmetry": "B2u (∥ b)", "relative_intensity": 66, "raman_active": false, "kinetic_energy": "F 91%", "motion": "stretches Fe–F"}, {"frequency_cm-1": 453, "symmetry": "Au", "relative_intensity": null, "raman_active": false, "kinetic_energy": "F 89%", "motion": "stretches Fe–F"}, {"frequency_cm-1": 456, "symmetry": "B1u (∥ c)", "relative_intensity": 75, "raman_active": false, "kinetic_energy": "F 90%", "motion": "stretches Fe–F"}, {"frequency_cm-1": 520, "symmetry": "Ag", "relative_intensity": null, "raman_active": true, "kinetic_energy": "F 100%", "motion": "stretches Fe–F"}, {"frequency_cm-1": 542, "symmetry": "B1u (∥ c)", "relative_intensity": 3, "raman_active": false, "kinetic_energy": "F 61%, Fe 39%", "motion": "stretches Fe–F"}, {"frequency_cm-1": 549, "symmetry": "B1g", "relative_intensity": null, "raman_active": true, "kinetic_energy": "F 100%", "motion": "stretches Fe–F"}, {"frequency_cm-1": 553, "symmetry": "Au", "relative_intensity": null, "raman_active": false, "kinetic_energy": "F 60%, Fe 40%", "motion": "stretches Fe–F"}, {"frequency_cm-1": 556, "symmetry": "B2u (∥ b)", "relative_intensity": 5, "raman_active": false, "kinetic_energy": "F 61%, Fe 39%", "motion": "stretches Fe–F"}, {"frequency_cm-1": 559, "symmetry": "B3g", "relative_intensity": null, "raman_active": true, "kinetic_energy": "F 100%", "motion": "stretches Fe–F"}, {"frequency_cm-1": 564, "symmetry": "B3u (∥ a)", "relative_intensity": 100, "raman_active": false, "kinetic_energy": "F 59%, Fe 41%", "motion": "stretches Fe–F"}, {"frequency_cm-1": 580, "symmetry": "B2g", "relative_intensity": null, "raman_active": true, "kinetic_energy": "F 100%", "motion": "stretches Fe–F"}]}, "structure": {"cell": {"a": 6.206, "b": 7.67, "c": 7.715}, "sites": [["Rb", "4d", 0.4864, 0.2053, 0.25], ["Fe", "4a", 0, 0, 0], ["F", "4c", 0.0875, 0.25, 0], ["F", "4d", 0.069, 0.514, 0.25], ["F", "8e", 0.2873, 0.5568, 0.5463]], "relaxed_in": "r²SCAN+U (U = 2.5 eV on Fe)", "starting_structure": "a measured one from the Crystallography Open Database"}, "ground_state": {"method": "r²SCAN+U", "program": "dft", "energy_above_hull_meV_per_atom": 0, "magnetic_order": "antiferromagnetic"}, "notes_on_the_results": {"notes": ["The Born charges, as means over directions and each element's atoms, are 1.29 for Rb, 3.46 for Fe and −1.19 for F. A line's dipole needn't follow from the mean Born charges, since their principal values run from −2.30 to −0.68 for F.", "The lowest vibration at Γ, at 9 cm⁻¹, is too near zero to tell whether the crystal would distort."]}, "run_times": {"this_property": ["r²SCAN+U finite-difference Γ-point phonons with their ground state (48 atoms, 18 k-points, spin-polarised): 5.1 min on 16 vCPUs (AMD EPYC).", "r²SCAN+U single point with Berry-phase polarisation, 21 runs (48 atoms, 18 k-points, spin-polarised): 10 to 50 s each on 16 vCPUs, summing to 8.9 min.", "HSE06 single point (48 atoms, 4 k-points, spin-polarised): 31 s on 16 vCPUs (AMD EPYC).", "HSE06 DFPT permittivity and Born charges with their ground state (48 atoms, 4 k-points, further k-points of its own for the field's response, spin-polarised): 15 min on 32 vCPUs (Intel Xeon).", "Together these used 12 vCPU-hours."]}}